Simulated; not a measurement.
{"formula": "Cr2Rh3Cu", "space_group": "P4/mmm", "property": "relaxed structure and formation energy", "method": {"name": "r²SCAN", "program": "dft", "known_error": "On magnetic metals in our tests, it missed measured formation enthalpies by 0.08 eV per atom and volumes by 2% on average. Its competing phases and elements may have used any of our builds. Put on one zero, their energies agreed within 0.13 meV per atom in nine of ten, but about one magnetic run in fifty ended in another state."}, "notes": ["A learned potential took the relaxation's first steps, and DFT finished it. No distortion of lower symmetry was looked for, except any that an order of spins or orbitals brings, so the crystal may be unstable against one.", "In our tests the cohesive energies of 22 transition metals missed by 0.4 eV per atom on average, and a compound carries its elements' errors in proportion.", "The states at the Fermi level are averaged over about 0.1 eV.", "A label such as Rh1 counts that element's sites, in the structure's order.", "The formation energy is relative to antiferromagnetic bcc Cr, fcc Rh and fcc Cu.", "Our list of phases has no other structure of this formula, so none was compared.", "r²SCAN puts the magnetic metals Cr, Fe and Co too low in energy beside many of their compounds, so one that has been made can seem unstable, most of all where that element is among its competing phases. In our tests, the formation energies of CoSb, Co₂P, Zr₂Co, HfCo₂, FeGe, FeSi and Cr₃Si lay about 0.1 to 0.2 eV per atom above measured ones, but those of Pt's alloys with Cr or Fe (CrPt₃, FePt, FePt₃ and Fe₃Pt) lay about as far below.", "r²SCAN can give a metal moments that are too large, or that the real one lacks, and can choose the wrong order.", "r²SCAN's large moments on Cr made several metals' volumes over 5% too large in our tests."], "values": {"formation_energy_eV_per_atom": -0.091, "energy_above_hull_meV_per_atom": 40, "cohesive_energy_eV_per_atom": 4.62, "band_gap_eV": 0.0, "states_at_fermi_level_per_eV_per_atom": 0.89, "unenhanced_sommerfeld_coefficient_mJ_per_K2_per_mol_of_atoms": 2.09, "density_g_per_cm3": 9.94, "volume_Å3_per_atom": 13.26, "magnetic_order": "antiferromagnetic", "kind_of_order_is_decided_in_this_method": true, "net_moment_μB_per_formula_unit": 0.0, "dimensions_of_bonding": 3, "is_polar": false, "nearest_neighbours_Å": {"Cr–Rh": 2.61, "Rh–Cu": 2.63}, "neighbours": {"Cr": "8 Rh (4 at 2.61 and 4 at 2.66 Å) and 4 Cr at 2.71 Å [cuboctahedron]", "Rh1": "8 Cr at 2.66 Å and 4 Rh at 2.71 Å [cuboctahedron]", "Rh2": "4 Cr at 2.61 Å, 4 Cu at 2.63 Å and 4 Rh at 2.71 Å [cuboctahedron]", "Cu": "8 Rh at 2.63 Å and 4 Cu at 2.71 Å [cuboctahedron]"}, "shortest_distances_of_other_pairs_Å": {"Cr–Cu": 3.58}, "lowest_mixture_of_other_formulas": [{"formula": "CrRh", "space_group": "Pmma", "share_of_atoms": 0.5, "formation_energy_eV_per_atom": -0.159, "structure_is_by_analogy": true}, {"formula": "CrRh3", "space_group": "Pm-3m", "share_of_atoms": 0.333, "formation_energy_eV_per_atom": -0.155, "structure_is_from": "the Materials Project"}, {"formula": "Cu", "share_of_atoms": 0.167}], "energy_above_that_mixture_meV_per_atom": 40}, "structure": {"cell": {"a": 2.708, "c": 10.845}, "sites": [["Cr", "2g", 0, 0, 0.1701], ["Rh", "1c", 0.5, 0.5, 0], ["Rh", "2h", 0.5, 0.5, 0.3338], ["Cu", "1b", 0, 0, 0.5]], "relaxed_in": "r²SCAN", "before_relaxation": {"source": "a calculated one from the Alexandria database", "space_group": "P4/mmm", "cell": {"a": 2.69, "c": 10.876}, "sites": [["Cr", "2g", 0, 0, 0.1688], ["Rh", "1c", 0.5, 0.5, 0], ["Rh", "2h", 0.5, 0.5, 0.3249], ["Cu", "1b", 0, 0, 0.5]]}}, "notes_on_the_results": {"notes": ["The hull is built from a list of measured and predicted phases of these elements, in the same method. Most of those were relaxed by a learned potential and then loosely by DFT, which in a few left the potential's cell as it was. Where a further search of such a phase's structure and magnetic order ended lower and lowers the hull, that result counts."]}, "run_times": {"relaxation_and_ground_state": ["The learned potential PET-OMat, first guess at the structure, which DFT may not use (6 atoms): 14 s on 4 vCPUs (AMD EPYC).", "r²SCAN single point, 32 runs: from 5 s (6 atoms, 144 k-points, spin-polarised) to 22 s (12 atoms, 200 k-points, spin-polarised, light settings) on 4 vCPUs (AMD EPYC), summing to 6.4 min.", "r²SCAN single point, 4 runs (12 atoms, spin-polarised): from 9 s (512 k-points) to 22 s (588 k-points) on 16 vCPUs, summing to 63 s.", "r²SCAN relaxation, 6 runs (spin-polarised): from 12 s (12 atoms, 256 k-points, 6 steps) to 43 s (12 atoms, 256 k-points, 12 steps) on 16 vCPUs, summing to 2.2 min.", "r²SCAN relaxation, 2 runs (6 atoms, 432 k-points, spin-polarised): 10 s (4 steps) and 34 s (6 steps) on 4 vCPUs (AMD EPYC).", "r²SCAN single point with band energies (12 atoms, 675 k-points, bands at 152 k-points, spin-polarised): 40 s on 16 vCPUs (Intel Xeon).", "Together these used 92 vCPU-minutes."]}}